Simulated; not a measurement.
{"formula": "SrMnF5", "space_group": "C2/c", "property": "relaxed structure and formation energy", "method": {"name": "r²SCAN+U (U = 1.7 eV on Mn)", "program": "dft", "known_error": "On oxides and halides with a U in our tests, it missed measured formation enthalpies by 0.03 eV per atom and volumes by 1% on average. Its competing phases and elements may have used any of our builds. Put on one zero, their energies agreed within 0.13 meV per atom in nine of ten, but about one magnetic run in fifty ended in another state."}, "notes": ["A learned potential took the relaxation's first steps, and DFT finished it. No distortion of lower symmetry was looked for, except any that an order of spins or orbitals brings, so the crystal may be unstable against one.", "The hull is built from a list of measured and predicted phases of these elements, in the same method. Most of those were relaxed by a learned potential and then loosely by DFT, which in a few left the potential's cell as it was.", "The energies of the metals with a U, and of O₂, F₂ and Cl₂, each have a shift that is fitted to measured formation enthalpies.", "In our tests on fluorides of Cr and Co, the method favoured the metal's higher valence by about 0.2 eV per metal atom, which bears on the energy above the hull.", "A label such as F1 counts that element's sites, in the structure's order.", "The formation energy is relative to fcc Sr (ferromagnetic in r²SCAN, unlike the real metal; the moments lower that metal by about 8 meV per Sr atom), Mn's fitted energy and F₂'s fitted energy.", "In our tests on five chlorides and bromides, the gap in r²SCAN with a U was up to 1.5 eV too narrow. We have tested no fluoride, whose gap may be several eV too narrow.", "r²SCAN+U can choose the wrong magnetic order, or give one to a crystal that really has none."], "caution": "Some of these results are doubtful; see the notes after them.", "values": {"formation_energy_eV_per_atom": -3.412, "energy_above_hull_meV_per_atom": 10, "band_gap_eV": 2.22, "gap_is_direct": false, "least_direct_gap_eV": 2.32, "density_g_per_cm3": 3.94, "volume_Å3_per_atom": 14.29, "magnetic_order": "antiferromagnetic", "kind_of_order_is_decided_in_this_method": true, "net_moment_μB_per_formula_unit": 0.0, "dimensions_of_bonding": 3, "is_polar": false, "nearest_neighbours_Å": {"Mn–F": 1.83, "Sr–F": 2.42}, "neighbours": {"Sr": "7 F (1 at 2.42, 4 at 2.52 and 2 at 2.56 Å) [2 more F at 3.18 Å]", "Mn": "6 F (2 at 1.83, 2 at 1.92 and 2 at 2.08 Å) [MnF₆ octahedron, uneven bonds, angles 86 to 94°]", "F1": "2 Mn at 2.08 Å (127° apart) and 1 Sr at 2.42 Å", "F2": "1 Mn at 1.83 Å and 1 Sr at 2.52 Å", "F3": "1 Mn at 1.92 Å and 2 Sr at 2.52 and 2.56 Å"}, "shortest_distances_of_other_pairs_Å": {"Sr–Mn": 3.49, "Mn–Mn": 3.73}, "lowest_mixture_of_other_formulas": [{"formula": "SrMn3F10", "space_group": "C2/c", "share_of_atoms": 0.5, "formation_energy_eV_per_atom": -3.143, "structure_is_by_analogy": true}, {"formula": "SrMnF6", "space_group": "R-3m", "share_of_atoms": 0.286, "formation_energy_eV_per_atom": -3.256, "structure_is_by_analogy": true}, {"formula": "SrF2", "space_group": "Fm-3m", "share_of_atoms": 0.214, "formation_energy_eV_per_atom": -4.254, "structure_is_from": "the Materials Project"}], "energy_above_that_mixture_meV_per_atom": 2}, "structure": {"cell": {"a": 6.249, "b": 8.725, "c": 7.459, "beta": 100.32}, "sites": [["Sr", "4e", 0, 0.3832, 0.25], ["Mn", "4a", 0, 0, 0], ["F", "4e", 0, 0.1064, 0.25], ["F", "8f", 0.1128, 0.1778, 0.6062], ["F", "8f", 0.2048, 0.4382, 0.995]], "relaxed_in": "r²SCAN+U (U = 1.7 eV on Mn)", "before_relaxation": {"source": "a calculated one from the Alexandria database", "space_group": "C2/c", "cell": {"a": 6.31, "b": 9.043, "c": 7.524, "beta": 100.25}, "sites": [["Sr", "4e", 0, 0.3777, 0.25], ["Mn", "4a", 0, 0, 0], ["F", "4e", 0, 0.1071, 0.25], ["F", "8f", 0.1139, 0.1751, 0.6072], ["F", "8f", 0.2031, 0.4405, 0.994]]}}, "notes_on_the_results": {"notes": ["In a separate calculation of its elastic constants at 0 K, a strain lowered the structure's energy, so it came out mechanically unstable. These values are for it undistorted.", "Through its 7 F, Sr shares edges with 2 Sr and 2 Mn, and corners with 4 Mn. Through its 6 F, Mn shares edges with 2 Sr, and corners with 4 Sr and 2 Mn (Mn–F–Mn 127°).", "The crystal lies 10 meV per atom above another structure of this formula, one built by analogy with a form of CaMnF₅, in space group C2/c too but with its atoms arranged differently. That structure has a formation energy of −3.422 eV per atom and 16.1 Å³ per atom, and is listed with 28 atoms in its primitive cell. On its own mesh of k-points, that structure's gap is 2.2 eV in r²SCAN+U (a full calculation may find another magnetic order, and a gap that differs by about 1 eV).", "Occupations of the d shells' natural orbitals, out of 1 for each spin, with U = 1.7 eV on Mn: Mn, majority 1.00 × 2, 0.99 × 2, 0.35 and minority 0.22, 0.13, 0.08, 0.07, 0.05.", "The electrons with a U may settle in several states, and this is the lowest that a search found in this cell.", "The band gap is indirect, from the zone-boundary point k = (0.5, 0.5, −0.5) to the zone-boundary point k = (0, 1, 0). The least direct gap lies at the zone-boundary point k = (0, 1, 0.5). Here k is in the reciprocal axes of the conventional cell."]}, "run_times": {"relaxation_and_ground_state": ["The learned potential PET-OMat, first guess at the structure, which DFT may not use (14 atoms): 8 s on 4 vCPUs (Intel Xeon).", "r²SCAN+U single point, 10 runs (14 atoms, spin-polarised): from 13 s (48 k-points, light settings) to 18 s (45 k-points) on 4 vCPUs (AMD EPYC), summing to 2.5 min.", "r²SCAN+U single point, 9 runs (spin-polarised): from 9 s (28 atoms, 24 k-points, light settings) to 24 s (14 atoms, 216 k-points) on 16 vCPUs (AMD EPYC), summing to 2.2 min.", "r²SCAN+U search for the lowest filling of the orbitals, 2 runs (14 atoms, 18 k-points, spin-polarised, light settings): 13 to 25 s each on 4 vCPUs (AMD EPYC).", "r²SCAN+U relaxation (14 atoms, 45 k-points, spin-polarised, 8 steps): 18 s on 16 vCPUs (AMD EPYC).", "r²SCAN+U single point with band energies, 3 runs (14 atoms, 216 k-points, spin-polarised): from 25 s (bands at 89 k-points) to 29 s (bands at 177 k-points) on 16 vCPUs (AMD EPYC), summing to 80 s.", "Together these used 75 vCPU-minutes."]}}